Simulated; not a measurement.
{"formula": "CsCN5", "space_group": "P2_1/c", "property": "electric field gradients and quadrupole couplings", "method": {"name": "r²SCAN", "program": "dft", "known_error": "In our tests on 74 crystals, 83 quadrupole couplings of various elements lay typically 10% from the measured ones, and within 25% four times in five, though small ones can be far off."}, "notes": ["The gradients are for atoms at rest. Vzz is the tensor's principal value of largest size. A coupling is the size of eQVzz/h, for the isotope's tabulated quadrupole moment Q (Stone, IAEA, INDC(NDS)-0833, 2021). A site's number counts its element's sites in the structure's order.", "The remaining notes are on the crystal's structure and ground state.", "The gap in r²SCAN is typically 20 to 30% too narrow, by our tests."], "caution": "Some of these results are doubtful; see the notes after them.", "values": {"sites": {"Cs": {"Vzz_1e21_V_per_m2": -3.69, "asymmetry": 0.95, "isotope": "133Cs", "quadrupole_coupling_size_MHz": 0.306, "highest_NQR_line_MHz": 0.059}, "C": {"Vzz_1e21_V_per_m2": 0.63, "asymmetry": 1.0}, "N1": {"Vzz_1e21_V_per_m2": -10.8, "asymmetry": 0.24, "Vzz_axis": "at 59° to its shortest bond (to N)", "isotope": "14N", "quadrupole_coupling_size_MHz": 5.35, "highest_NQR_line_MHz": 4.33}, "N2": {"Vzz_1e21_V_per_m2": -8.41, "asymmetry": 0.32, "Vzz_axis": "at 63° to its shortest bond (to N)", "isotope": "14N", "quadrupole_coupling_size_MHz": 4.16, "highest_NQR_line_MHz": 3.45}, "N3": {"Vzz_1e21_V_per_m2": -8.89, "asymmetry": 0.47, "Vzz_axis": "at 55° to its shortest bond (to N)", "isotope": "14N", "quadrupole_coupling_size_MHz": 4.39, "highest_NQR_line_MHz": 3.81}, "N4": {"Vzz_1e21_V_per_m2": -8.52, "asymmetry": 0.2, "Vzz_axis": "at 63° to its shortest bond (to N)", "isotope": "14N", "quadrupole_coupling_size_MHz": 4.21, "highest_NQR_line_MHz": 3.37}, "N5": {"Vzz_1e21_V_per_m2": -8.85, "asymmetry": 0.48, "Vzz_axis": "at 54° to its shortest bond (to N)", "isotope": "14N", "quadrupole_coupling_size_MHz": 4.37, "highest_NQR_line_MHz": 3.8}}}, "structure": {"cell": {"a": 4.438, "b": 8.737, "c": 11.881, "beta": 93.81}, "sites": [["Cs", "4e", 0.0886, 0.0276, 0.1909], ["C", "4e", 0.2729, 0.6432, 0.0158], ["N", "4e", 0.0575, 0.5455, 0.9661], ["N", "4e", 0.3803, 0.6496, 0.1242], ["N", "4e", 0.3971, 0.1823, 0.9769], ["N", "4e", 0.4075, 0.7466, 0.952], ["N", "4e", 0.413, 0.2405, 0.8739]], "relaxed_in": "r²SCAN", "starting_structure": "a measured one from the Crystallography Open Database"}, "ground_state": {"method": "r²SCAN", "program": "dft", "energy_above_hull_meV_per_atom": 244, "magnetic_order": "none"}, "notes_on_the_results": {"notes": ["By Löwdin's projections, N1's p orbital along the axis of Vzz holds 1.53 electrons, and the two across it 1.06 each on average; N3's p orbital along the axis of Vzz holds 1.46 electrons, and the two across it 1.07 each on average; N5's p orbital along the axis of Vzz holds 1.45 electrons, and the two across it 1.07 each on average. These counts move charge from anions to cations, so they compare only between sites with like neighbours, and to about 0.03 electron. In our tests such counts followed large changes of a gradient, but not always those of about 10%.", "Where the asymmetry is near 1, Vzz's sign and axis say little."]}, "run_times": {"this_property": ["r²SCAN single point with electric field gradients (28 atoms, 84 k-points): 8 s on 16 vCPUs (AMD EPYC).", "r²SCAN single point (28 atoms, 84 k-points): 14 s on 16 vCPUs (AMD EPYC).", "Together these used 5.9 vCPU-minutes."]}}